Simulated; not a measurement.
{"formula": "Mg2FeRh4Sn", "space_group": "P4/mmm", "property": "magnetic moments under pressure", "method": {"name": "r²SCAN, from cells of slightly less and more volume with the shape and atoms relaxed, at 0 K", "program": "dft", "known_error": "In our tests of r²SCAN on three strongly magnetic metals, the net moment's fall with pressure was within 12% of the measured one in two of them, but three times too small in YFe₂, and in 29 crystals whose d ln m/d ln V was 1 or more, another meta-GGA found no magnetic order in half, and typically differed by a factor of two in the rest."}, "notes": ["The values leave out spin–orbit coupling.", "The remaining notes are on the crystal's structure and ground state.", "r²SCAN puts the magnetic metals Cr, Fe and Co too low in energy beside many of their compounds, so one that has been made can seem unstable, most of all where that element is among its competing phases.", "r²SCAN can give a metal moments that are too large, or that the real one lacks, and can choose the wrong order."], "values": {"log_moment_slope_with_log_volume": 0.35, "hydrostatic_bulk_modulus_GPa": 169}, "structure": {"cell": {"a": 4.359, "c": 6.186}, "sites": [["Mg", "1a", 0, 0, 0], ["Mg", "1d", 0.5, 0.5, 0.5], ["Fe", "1b", 0, 0, 0.5], ["Rh", "4i", 0, 0.5, 0.2581], ["Sn", "1c", 0.5, 0.5, 0]], "relaxed_in": "r²SCAN", "starting_structure": "a calculated one from the Open Quantum Materials Database"}, "ground_state": {"method": "r²SCAN", "program": "dft", "energy_above_hull_meV_per_atom": 24, "magnetic_order": "ferromagnetic"}, "notes_on_the_results": {"notes": ["With 2% less and more volume (steps of 0.02 in ln V), and the shape and atoms relaxed, in the same magnetic order, the pressure changes by +3.54 and −3.22 GPa, which is a bulk modulus of 169 GPa. Each 1% of volume changes a by 0.34% and c by 0.33%.", "The integral of the spin density's size, which is 0.68 μB per atom, changes by −0.70% when squeezed and by +0.70% when stretched, so d ln m/d ln V is 0.35. The net moment changes by −0.018 and +0.018 μB per formula unit."]}, "run_times": {"this_property": ["r²SCAN relaxation in a fixed cell, 5 runs (8 atoms, 720 k-points, spin-polarised): from 14 s (1 step) to 22 s (3 steps) on 16 vCPUs (AMD EPYC), summing to 89 s."]}}